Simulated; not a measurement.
{"formula": "Sr2ScPd3Sb4", "space_group": "P-4m2", "property": "plasma frequency and Fermi velocity", "method": {"name": "r²SCAN", "program": "The DFT code and BoltzTraP2 26.3.1", "known_error": "In our tests on 28 metals, its plasma frequencies missed the measured ones by 13% in the median and were mostly too high, most of all in the magnets Fe and FeSn, at 1.7 and 2.6 times the measured."}, "notes": ["BoltzTraP2 interpolated the bands from 1350 irreducible k-points. The sums over the Fermi surface are at 300 K, without spin–orbit coupling. The plasma frequency is Drude's, unscreened. All electrons are taken to have one mean free path λ, which isn't calculated. Correlations that make electrons heavier are left out."], "values": {"plasma_frequency_eV": 3.36, "rms_fermi_velocity_1e5_m_per_s": 4.79, "resistivity_times_mean_free_path_1e-16_ohm_m2": 25.4, "lowest_plasma_frequency_eV": 1.25, "highest_plasma_frequency_eV": 4.02, "resistivity_times_mean_free_path_along_best_axis_1e-16_ohm_m2": 18.7, "resistivity_times_mean_free_path_along_worst_axis_1e-16_ohm_m2": 89.5}, "structure": {"cell": {"a": 4.573, "c": 11.722}, "sites": [["Sr", "2g", 0, 0.5, 0.259], ["Sc", "1a", 0, 0, 0], ["Pd", "1b", 0.5, 0.5, 0], ["Pd", "2g", 0, 0.5, 0.6254], ["Sb", "1c", 0.5, 0.5, 0.5], ["Sb", "1d", 0, 0, 0.5], ["Sb", "2g", 0, 0.5, 0.8568]], "relaxed_in": "r²SCAN", "starting_structure": "a calculated one from the Alexandria database"}, "ground_state": {"method": "r²SCAN", "program": "dft", "energy_above_hull_meV_per_atom": 71, "magnetic_order": "none"}, "notes_on_the_results": {"notes": ["The plasma frequency is 4.02 eV in the ab plane and 1.25 along c, with a root mean square of 3.36. On their own k-mesh, these sums have 0.46 states per eV and atom at the Fermi level.", "The resistivity times λ is 18.7 × 10⁻¹⁶ Ω m² in the ab plane and 89.5 along c, with a harmonic mean of 25.4."]}, "run_times": {"this_property": ["r²SCAN single point with band energies (10 atoms, 196 k-points, bands at 40 k-points): 37 s on 4 vCPUs (Intel Xeon).", "r²SCAN single point with band energies, 8 runs (10 atoms, 196 k-points): from 23 s (bands at 92 k-points) to 77 s (bands at 1,350 k-points) on 16 vCPUs (Intel Xeon), summing to 6.2 min.", "BoltzTraP2, band interpolation and Boltzmann transport, 5 runs (10 atoms): from 5 s (5 bands, 40 irreducible k-points) to 17 s (6 bands, 1,350 irreducible k-points) on 4 vCPUs (AMD EPYC), summing to 39 s.", "Together these used 1.7 vCPU-hours."]}}